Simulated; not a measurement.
{"formula": "Y2IrSi3", "space_group": "P6_3/mmc", "property": "Mössbauer parameters", "of": {"nucleus": "193Ir"}, "method": {"name": "r²SCAN", "program": "dft", "known_error": "These runs use's own PAW data, which differ from the ground state's."}, "notes": ["Spin–orbit coupling is left out, which can move the gradients at and beside Ir. In our tests it moved some heavy elements' by next to nothing, and Bi's in Bi₂Se₃ by over half."], "structure": {"cell": {"a": 8.138, "c": 7.995}, "sites": [["Y", "2b", 0, 0, 0.25], ["Y", "6h", 0.4917, 0.9834, 0.25], ["Ir", "4f", "1/3", "2/3", 0.5273], ["Si", "12k", 0.167, 0.334, 0.5013]], "relaxed_in": "r²SCAN", "starting_structure": "a guess, made by putting other elements into another crystal's structure, and relaxing or resizing it with learned potentials"}, "values": {"sites": {"Ir": {"isomer_shift_mm_per_s": 0.51, "quadrupole_splitting_mm_per_s": 5.06, "Vzz_1e21_V_per_m2": 32.8, "asymmetry": 0, "Vzz_axis": "along c"}}}, "ground_state": {"method": "r²SCAN", "program": "dft", "energy_above_hull_meV_per_atom": 0, "magnetic_order": "none"}, "notes_on_the_results": {"notes": ["The parameters are for atoms at rest. Velocities are for the γ ray of 73 keV. The splitting has the sign of eQVzz, for the ground level's tabulated quadrupole moment Q of +751 mb (Stone, IAEA, INDC(NDS)-0833, 2021).", "By Löwdin's projections in the DFT code, Ir's d orbitals hold 8.19 electrons, and dxy + dx²−y² − (dxz + dyz)/2 − dz² is −0.10, with z along the axis of Vzz. These counts move charge from anions to cations, so they compare only between sites with like neighbours, and to about 0.03 electron. A positive imbalance makes Vzz more positive, but uneven p orbitals, which aren't counted, often outweigh it.", "The isomer shift is against Ir metal, from the density at the nucleus by a straight line that is fitted to the measured shifts of 7 sites. So few sites make the known error itself unsure, and five of them are complex ions, which we calculated in salts of our own choice."]}, "run_times": {"this_property": ["r²SCAN single point with electric field gradients (24 atoms, 8×8×8 k-mesh): 70 s on 4 vCPUs (Intel Xeon).", "r²SCAN single point with electric field gradients on a coarser k-mesh as a check (24 atoms, 252 k-points): 89 s on 4 vCPUs (Intel Xeon).", "r²SCAN single point (24 atoms, 252 k-points): 16 s on 16 vCPUs (AMD EPYC).", "Together these used 15 vCPU-minutes."]}}